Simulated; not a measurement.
{"formula": "Ca2Ta2O7", "space_group": "C2/m", "property": "band gap", "method": {"name": "HSE06, without phonons or spin–orbit coupling, but for the values that name the coupling", "program": "dft"}, "notes": ["HSE06's band edges were sought on its k-mesh, at points where the ground state's bands lie at or near their edges, and where its own levels pointed to a narrower gap. So a place that symmetry doesn't fix is usually taken from those bands, and is only rough.", "The change that spin–orbit coupling makes to the gap is from HSE06 made self-consistent with it.", "Coordinates of k are in the reciprocal axes of the conventional cell."], "caution": "The crystal's structure or ground state is in some doubt; see the notes after the results.", "structure": {"cell": {"a": 6.709, "b": 9.698, "c": 5.514, "beta": 100.68}, "sites": [["Ca", "4g", 0, 0.3122, 0], ["Ta", "4i", 0.255, 0, 0.3906], ["O", "2c", 0, 0, 0.5], ["O", "4i", 0.4345, 0, 0.707], ["O", "8j", 0.2265, 0.1588, 0.2055]], "relaxed_in": "r²SCAN", "starting_structure": "a calculated one from the Alexandria database"}, "values": {"band_gap_eV": 6.28, "gap_type": "indirect", "valence_top_at": "zone-boundary point k = (0, 1, 0.5)", "conduction_bottom_at": "near k = (0.44, 0, −0.53)", "least_direct_gap_eV": 6.44, "least_direct_gap_at": "zone-boundary point k = (0.5, 0.5, −0.5)", "band_gap_with_spin_orbit_eV": 6.24, "least_direct_gap_with_spin_orbit_eV": 6.38}, "ground_state": {"method": "r²SCAN", "program": "dft", "energy_above_hull_meV_per_atom": 58, "band_gap_eV": 5.14, "band_gap_with_spin_orbit_eV": 5.09, "magnetic_order": "none"}, "notes_on_the_results": {"notes": ["The remaining notes are on the crystal's structure and ground state.", "The crystal lies 58 meV per atom above another structure of this formula, one built by analogy with a form of Ca₂Nb₂O₇, in space group P2_1.", "Another structure of this formula, a measured one (COD 1001177) in space group Fd-3m, lies 42 meV per atom below the crystal."], "on_the_method": {"known_error": "In our tests on 35 oxides of early transition metals to which it gave over 4 eV, HSE06's gap was always wider than the measured one, mostly an edge of absorption, by 1.0 eV on average."}}, "run_times": {"this_property": ["HSE06 single point with band energies, 2 runs (11 atoms): 10 s (3×3×3 k-mesh, bands at 3 k-points) and 11 s (30 k-points, bands at 8 k-points) on 16 vCPUs (AMD EPYC).", "HSE06+SOC single point with band energies (11 atoms, 3×3×3 k-mesh, bands at 3 k-points): 61 s on 16 vCPUs (AMD EPYC).", "Together these used 22 vCPU-minutes."]}}